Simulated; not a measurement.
{"formula": "SrAgF4", "space_group": "C2/m", "property": "electronic permittivity and Born charges", "method": {"name": "HSE06 perturbation theory, with the ions held, on the structure from r²SCAN, in its magnetic order and averaged over that order's domains", "program": "dft", "known_error": "In our tests of HSE06 on 15 magnetic insulators, beside four in which it gave no value or didn't finish, the electronic permittivity was typically 6% from the measured one, and no crystal's mean error was much over 10%, except in two compounds of Eu, whose values were 20 and 51% too high, but no tested crystal had a moment on a 4d or 5d metal."}, "notes": ["The indices and the reflectance, at normal incidence, hold well below the gap and above the vibrations, and the polarisability is by Clausius and Mossotti's relation. A single permittivity is a mean over directions, and the single index and the reflectance follow from the mean electronic permittivity. The principal indices are listed lowest first, and the birefringence is their spread.", "Tensors have x along a and y in the plane of a and b, and a Born tensor is that of the atom at its site's listed position, with a row for each direction of the field.", "The structure's stability wasn't tested in HSE06.", "The remaining notes are on the crystal's structure and ground state.", "r²SCAN can choose the wrong magnetic order, or give one to a crystal that really has none."], "caution": "Some of these results are doubtful; see the notes after them.", "structure": {"cell": {"a": 5.868, "b": 5.796, "c": 5.549, "beta": 99.98}, "sites": [["Ag", "2a", 0, 0, 0], ["Sr", "2d", 0, 0.5, 0.5], ["F", "8j", 0.1891, 0.2379, 0.2428]], "relaxed_in": "r²SCAN", "starting_structure": "a calculated one from the Alexandria database"}, "values": {"electronic_permittivity": 2.51, "refractive_index": 1.58, "principal_refractive_indices": [1.459, 1.608, 1.673], "birefringence": 0.214, "reflectance_below_the_gap": 0.051, "electronic_polarisability_Å3_per_formula_unit": 7.41, "electronic_permittivity_tensor": [[2.34, 0, 0.31], [0, 2.59, 0], [0.31, 0, 2.59]], "born_charges_e": [{"site": "Ag", "mean": 2.12, "tensor": [[1.86, 0, 0.56], [0, 2.33, 0], [0.71, 0, 2.18]]}, {"site": "Sr", "mean": 2.56, "tensor": [[2.41, 0, 0.29], [0, 2.44, 0], [-0.02, 0, 2.82]]}, {"site": "F", "mean": -1.17, "tensor": [[-1.07, -0.09, -0.21], [-0.06, -1.19, -0.4], [-0.17, -0.33, -1.25]]}]}, "ground_state": {"method": "r²SCAN", "program": "dft", "energy_above_hull_meV_per_atom": 26, "magnetic_order": "antiferromagnetic"}, "notes_on_the_results": {"notes": ["Where the gap without exact exchange is narrow or closed, as it is here, HSE06's electronic permittivity can be far off.", "The remaining notes are on the crystal's structure and ground state.", "The crystal lies 26 meV per atom above another structure of this formula, one built by analogy with a form of SrCuF₄, in space group I4/mcm.", "Without a U, the gap in r²SCAN of a compound with moments on an open d shell can be several times too narrow."]}, "run_times": {"this_property": ["HSE06 single point (12 atoms, 48 k-points, spin-polarised): 39 s on 16 vCPUs (Intel Xeon).", "HSE06 DFPT permittivity and Born charges with their ground state (12 atoms, 48 k-points, further k-points of its own for the field's response, spin-polarised): 4.3 min on 32 vCPUs (Intel Xeon).", "Together these used 2.5 vCPU-hours."]}}